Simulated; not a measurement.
{"material": "amorphous SiO₂/largely crystalline HfO₂ with an oxide layer of 50% In and 50% Zr", "family": "dipole layers between amorphous silica and largely crystalline hafnia", "design": {"dopant": "Zr", "codopant": "In", "share": 50}, "added_cations_1e14_per_cm2": {"In": 3.63, "Zr": 3.63}, "method": "Learned potentials made this structure. NEP89 quenched the two films, and PET-MAD relaxed them, and then, with every mass set to 25 u, melted the middle of the stack at 5000 K, held it at 3200 K for 4.5 ps, cooled it to 1400 K in 9 ps and then to 100 K, and relaxed it. r²SCAN at 500 eV (PAW, Γ point, dipole correction) then relaxed it for up to 12 steps, towards 0.12 eV/Å. Atoms tagged 0 stayed where the potentials put them, and those tagged 2 moved as one body. The undoped stacks' and crystalline oxides' values were calculated beforehand in the DFT code, with the same PAW files. A threshold shift is the vacuum step of a blank, which is the same stack with a layer of HfO₂, less this stack's.", "check_against_measurements": "This method missed its check: for six elements, differences between mean shifts were 0.32 V off, where 0.25 was allowed and predicting no change gives 0.44. That supports a large change's direction, and not its size. The other quantities are unchecked. No measured shift was compared for In. No measured shift was compared for Zr.", "limits": "There is no silicon channel, gate metal or fixed charge, and the layer was put at the interface by hand. The potentials have no explicit long-range electrostatics. PET-MAD's energies favour large dipoles more than r²SCAN's do, so it probably exaggerates differences between layers. The slab's free faces can set its gap. The melt's height is fixed by an assumed volume for each oxide, which the added thickness mostly repeats.", "note": "This is one small glass. Its step scatters from glass to glass by 0.6 to 1.2 V, depending on the layer, so only the mean of many is a prediction. A state's shares are as the DFT code divides it among the atoms, and another division would give other shares.", "zero_of_the_shifts": "The blank only adds HfO₂ to HfO₂, which should shift nothing, yet its vacuum step lies 0.26 ± 0.05 V from that of the stack with no layer, for an unknown cause. So the zero of these shifts is unsure by about that much, and those from the blank were mostly more negative than the measured ones. This layer's mean shift is negative from the blank and positive from the stack with no layer, so the calculation doesn't show which way it moves a threshold.", "threshold_shift_of_all_cells_V": {"mean": -0.121, "standard_error": 0.066, "cells": 128, "mean_from_the_stack_with_no_layer": 0.144}, "r2SCAN": {"vacuum_step_hafnia_less_silica_eV": -1.768, "slab_gap_eV": 3.682, "highest_filled_state_shares": {"O": 0.93, "Si": 0.0, "Hf": 0.05, "In": 0.0, "Zr": 0.02}, "lowest_empty_state_shares": {"O": 0.56, "Si": 0.03, "Hf": 0.04, "In": 0.34, "Zr": 0.03}, "threshold_shift_V": 1.034, "largest_force_left_eV_per_angstrom": 0.042, "dopants": {"In": {"effective_coordination_number": 4.83, "oxygen_bond_angstrom": 2.137, "share_of_its_oxygens_on_Si": 0.53, "share_of_its_oxygens_on_Hf": 0.33}, "Zr": {"effective_coordination_number": 4.9, "oxygen_bond_angstrom": 2.07, "share_of_its_oxygens_on_Si": 0.19, "share_of_its_oxygens_on_Hf": 0.67}}, "Si_O_Si_bridges": 42, "oxygens_on_one_Si": 12, "O_O_bonds": 0}, "structure_from_the_learned_potentials": {"cell_angstrom": [10.5, 10.5, 29.0], "elements": "O O Si O O O O O O O Si O O O Si Si O O Si Si O O Si Si O O Si O Si Si O Si Si Si Si Si O Si Si O Si O Si O O O O O Si O O O O O O Si O O O O O O O Si O O Si O O O O O O Hf Hf Hf O O O Hf O O O O O Hf O O O Hf Hf Hf O O O Hf O O O O O Hf O O O O O O O Hf O O O O Hf O Hf O O Hf Hf O O O Hf O O O O O Hf O Hf Hf Hf Hf O Hf O O O Hf O Hf O In O O O In Zr O O O O Zr O O O Zr In O In Zr O O", "tags": "1010001011010010111101101000001110001111111110101111000010000010000101112211222121112211111212222121121221212212111112122111222222211112111222211111111111111111111111", "positions_angstrom": [[8.522, 8.793, 9.972], [10.096, 2.97, 6.033], [1.299, 9.689, 11.234], [10.276, 7.886, 8.157], [8.275, 9.634, 7.513], [0.673, 5.413, 7.275], [5.786, 3.899, 10.889], [6.567, 9.819, 5.368], [1.172, 6.4, 9.744], [1.257, 0.568, 12.132], [7.968, 6.648, 6.382], [7.287, 1.925, 12.769], [10.433, 0.871, 7.578], [6.603, 4.826, 8.374], [8.928, 8.884, 11.519], [10.237, 1.318, 6.023], [0.914, 3.698, 18.176], [0.806, 10.375, 14.641], [8.739, 1.47, 12.146], [1.746, 5.092, 10.521], [8.426, 7.992, 5.527], [3.471, 2.555, 11.147], [6.483, 7.115, 11.93], [3.906, 7.888, 7.932], [5.209, 8.118, 11.915], [9.047, 0.356, 5.399], [1.273, 0.52, 8.409], [5.052, 3.951, 6.553], [8.095, 9.594, 5.9], [8.754, 8.41, 8.465], [6.455, 6.428, 10.459], [4.318, 9.07, 10.92], [3.089, 2.768, 9.595], [2.573, 0.771, 5.869], [4.541, 2.48, 7.004], [5.128, 10.182, 6.034], [2.766, 9.076, 11.475], [0.788, 1.118, 13.572], [1.996, 9.886, 15.642], [7.929, 7.834, 12.26], [6.753, 4.903, 10.0], [5.048, 10.497, 10.916], [0.705, 7.14, 16.325], [2.647, 4.312, 9.402], [2.634, 5.386, 11.83], [2.347, 10.496, 7.305], [4.304, 5.203, 14.654], [4.578, 6.407, 7.784], [9.544, 3.663, 10.075], [0.402, 4.166, 10.799], [8.294, 4.622, 10.415], [9.144, 2.209, 10.763], [7.896, 7.128, 7.951], [5.435, 1.147, 6.715], [3.135, 2.264, 6.208], [9.962, 4.317, 6.996], [8.572, 10.389, 11.964], [4.354, 2.448, 8.61], [2.32, 7.533, 7.694], [6.473, 6.124, 6.025], [8.878, 5.3, 6.272], [1.109, 0.936, 5.188], [4.188, 8.45, 9.423], [0.96, 6.769, 8.169], [9.624, 3.639, 8.442], [4.681, 8.892, 6.919], [5.628, 5.337, 7.176], [1.833, 1.868, 9.102], [3.78, 10.468, 5.11], [0.046, 8.729, 11.71], [9.63, 7.239, 16.338], [1.034, 10.008, 9.655], [5.696, 5.664, 21.88], [6.951, 2.162, 23.461], [8.023, 4.197, 17.426], [6.108, 2.275, 19.639], [8.419, 5.666, 22.066], [5.697, 2.162, 21.879], [5.659, 0.413, 23.836], [3.097, 5.627, 16.101], [5.657, 7.419, 23.836], [6.201, 7.959, 14.975], [9.796, 1.744, 13.366], [9.628, 7.361, 20.141], [0.404, 3.914, 23.828], [9.536, 7.414, 22.354], [1.913, 4.322, 20.238], [9.262, 5.534, 18.347], [6.847, 4.254, 19.257], [3.401, 0.495, 18.584], [8.346, 0.352, 17.823], [6.953, 9.161, 23.461], [7.092, 0.366, 19.609], [3.172, 2.165, 22.075], [5.7, 9.159, 21.878], [9.534, 3.914, 22.353], [0.405, 0.414, 23.828], [6.992, 9.153, 17.626], [8.421, 9.163, 22.067], [4.589, 3.836, 20.266], [4.416, 7.516, 20.142], [4.283, 7.417, 22.366], [9.518, 9.177, 18.27], [8.101, 7.412, 23.884], [2.846, 3.914, 23.888], [6.879, 7.305, 19.553], [5.658, 3.916, 23.836], [2.22, 1.801, 19.445], [8.098, 3.914, 23.88], [1.696, 9.163, 23.461], [9.714, 3.86, 20.279], [0.404, 7.414, 23.828], [4.51, 9.287, 18.138], [7.584, 2.274, 18.131], [5.581, 5.694, 19.751], [5.334, 0.827, 15.619], [0.286, 2.259, 19.741], [0.447, 5.658, 21.872], [10.224, 1.406, 17.834], [1.697, 5.662, 23.46], [6.953, 5.664, 23.461], [9.534, 3.624, 16.171], [4.585, 0.335, 20.226], [6.854, 3.772, 15.649], [9.534, 0.415, 22.355], [3.169, 9.167, 22.075], [2.845, 0.415, 23.89], [3.17, 5.666, 22.074], [0.444, 2.162, 21.873], [8.1, 0.413, 23.883], [4.285, 0.415, 22.367], [9.988, 0.42, 20.251], [0.402, 5.558, 19.674], [0.32, 9.016, 19.816], [5.962, 9.182, 19.636], [4.286, 3.916, 22.364], [1.619, 7.274, 19.976], [3.052, 3.671, 18.81], [4.614, 2.173, 18.278], [0.446, 9.159, 21.873], [8.417, 2.163, 22.067], [1.698, 2.164, 23.46], [2.844, 7.414, 23.889], [3.048, 7.649, 18.612], [4.886, 2.68, 13.594], [6.299, 5.883, 15.058], [2.823, 3.554, 16.551], [2.389, 0.705, 16.632], [8.076, 0.784, 15.885], [5.36, 1.847, 11.609], [8.41, 7.393, 18.028], [3.957, 5.516, 18.357], [1.467, 6.27, 15.181], [1.457, 6.414, 17.66], [6.228, 5.861, 12.956], [6.867, 1.945, 14.873], [3.93, 7.385, 16.633], [3.414, 9.564, 14.976], [1.38, 8.643, 16.46], [5.156, 9.076, 16.027], [3.638, 2.055, 15.18], [2.08, 9.498, 18.948], [4.381, 4.589, 12.519], [0.625, 2.653, 16.506], [1.629, 2.256, 14.408], [7.077, 6.012, 17.016]]}, "structure_after_r2SCAN": {"cell_angstrom": [10.5, 10.5, 29.0], "elements": "O O Si O O O O O O O Si O O O Si Si O O Si Si O O Si Si O O Si O Si Si O Si Si Si Si Si O Si Si O Si O Si O O O O O Si O O O O O O Si O O O O O O O Si O O Si O O O O O O Hf Hf Hf O O O Hf O O O O O Hf O O O Hf Hf Hf O O O Hf O O O O O Hf O O O O O O O Hf O O O O Hf O Hf O O Hf Hf O O O Hf O O O O O Hf O Hf Hf Hf Hf O Hf O O O Hf O Hf O In O O O In Zr O O O O Zr O O O Zr In O In Zr O O", "tags": "1010001011010010111101101000001110001111111110101111000010000010000101112211222121112211111212222121121221212212111112122111222222211112111222211111111111111111111111", "positions_angstrom": [[8.531, 8.844, 9.961], [10.096, 2.97, 6.033], [1.262, 9.76, 11.202], [10.276, 7.886, 8.157], [8.275, 9.634, 7.513], [0.673, 5.413, 7.275], [5.753, 4.014, 10.834], [6.567, 9.819, 5.368], [1.087, 6.392, 9.743], [1.148, 0.726, 11.943], [7.968, 6.648, 6.382], [7.127, 2.012, 12.617], [10.433, 0.871, 7.578], [6.603, 4.826, 8.374], [8.909, 8.961, 11.513], [10.237, 1.318, 6.023], [0.546, 4.047, 17.809], [0.533, 10.629, 14.404], [8.584, 1.552, 12.027], [1.668, 5.076, 10.483], [8.426, 7.992, 5.527], [3.404, 2.639, 11.096], [6.464, 7.229, 11.845], [3.906, 7.888, 7.932], [5.194, 8.228, 11.839], [9.047, 0.356, 5.399], [1.273, 0.52, 8.409], [5.052, 3.951, 6.553], [8.095, 9.594, 5.9], [8.754, 8.41, 8.465], [6.47, 6.537, 10.379], [4.269, 9.164, 10.873], [3.048, 2.804, 9.539], [2.573, 0.771, 5.869], [4.541, 2.48, 7.004], [5.128, 10.182, 6.034], [2.74, 9.194, 11.486], [0.634, 1.353, 13.326], [1.742, 10.177, 15.38], [7.906, 7.909, 12.237], [6.761, 4.995, 9.978], [4.98, 10.594, 10.8], [0.385, 7.463, 15.987], [2.577, 4.336, 9.335], [2.541, 5.42, 11.777], [2.347, 10.496, 7.305], [4.073, 5.479, 14.413], [4.578, 6.407, 7.784], [9.488, 3.685, 10.05], [0.36, 4.111, 10.793], [8.297, 4.712, 10.411], [8.975, 2.225, 10.614], [7.896, 7.128, 7.951], [5.435, 1.147, 6.715], [3.135, 2.264, 6.208], [9.962, 4.317, 6.996], [8.514, 10.459, 11.954], [4.354, 2.448, 8.61], [2.32, 7.533, 7.694], [6.473, 6.124, 6.025], [8.878, 5.3, 6.272], [1.109, 0.936, 5.188], [4.131, 8.476, 9.414], [0.96, 6.769, 8.169], [9.624, 3.639, 8.442], [4.681, 8.892, 6.919], [5.628, 5.337, 7.176], [1.814, 1.872, 9.087], [3.78, 10.468, 5.11], [0.021, 8.82, 11.735], [9.312, 7.586, 16.029], [1.024, 9.976, 9.611], [5.287, 6.023, 21.496], [6.541, 2.521, 23.078], [7.693, 4.508, 17.191], [5.723, 2.607, 19.306], [8.01, 6.025, 21.683], [5.287, 2.522, 21.496], [5.249, 0.772, 23.453], [2.78, 5.969, 15.752], [5.248, 7.778, 23.452], [5.975, 8.255, 14.727], [9.658, 2.002, 13.158], [9.233, 7.734, 19.758], [-0.005, 4.274, 23.444], [9.126, 7.774, 21.971], [1.522, 4.644, 19.88], [8.945, 5.892, 17.991], [6.508, 4.561, 19.008], [3.046, 0.852, 18.252], [8.026, 0.684, 17.546], [6.544, 9.52, 23.078], [6.709, 0.702, 19.291], [2.762, 2.524, 21.692], [5.29, 9.518, 21.494], [9.124, 4.273, 21.97], [-0.005, 0.773, 23.445], [6.65, 9.478, 17.338], [8.011, 9.522, 21.684], [4.201, 4.202, 19.89], [4.022, 7.851, 19.759], [3.874, 7.776, 21.982], [9.202, 9.517, 17.885], [7.691, 7.772, 23.501], [2.436, 4.274, 23.504], [6.515, 7.672, 19.269], [5.248, 4.276, 23.453], [1.862, 2.16, 19.087], [7.689, 4.274, 23.496], [1.286, 9.522, 23.078], [9.318, 4.205, 19.886], [-0.006, 7.773, 23.445], [4.142, 9.636, 17.795], [7.241, 2.596, 17.83], [5.235, 6.047, 19.338], [5.087, 1.105, 15.443], [-0.07, 2.627, 19.365], [0.038, 6.018, 21.488], [9.893, 1.756, 17.473], [1.288, 6.021, 23.076], [6.543, 6.024, 23.077], [9.163, 3.955, 15.839], [4.227, 0.716, 19.875], [6.519, 4.093, 15.479], [9.125, 0.774, 21.972], [2.759, 9.526, 21.692], [2.435, 0.774, 23.507], [2.76, 6.025, 21.69], [0.034, 2.521, 21.49], [7.691, 0.772, 23.499], [3.876, 0.774, 21.983], [9.571, 0.783, 19.855], [0.052, 5.901, 19.3], [-0.04, 9.385, 19.446], [5.588, 9.522, 19.3], [3.876, 4.276, 21.981], [1.221, 7.635, 19.569], [2.689, 4.022, 18.44], [4.254, 2.535, 17.905], [0.036, 9.519, 21.49], [8.008, 2.523, 21.684], [1.288, 2.523, 23.076], [2.434, 7.774, 23.505], [2.669, 8.02, 18.22], [4.77, 2.876, 13.461], [6.016, 6.197, 14.905], [2.47, 3.898, 16.217], [2.091, 1.01, 16.345], [7.81, 1.049, 15.612], [5.291, 1.956, 11.457], [8.078, 7.745, 17.748], [3.608, 5.848, 17.964], [1.173, 6.666, 14.814], [1.135, 6.683, 17.291], [6.175, 5.972, 12.847], [6.597, 2.262, 14.683], [3.649, 7.706, 16.293], [3.151, 9.89, 14.689], [1.146, 8.937, 16.244], [4.905, 9.396, 15.746], [3.406, 2.355, 14.99], [1.742, 9.875, 18.675], [4.339, 4.733, 12.377], [0.265, 3.0, 16.132], [1.455, 2.509, 14.134], [6.664, 6.324, 16.899]]}, "run_times": ["melt and quench of 2 cells with the learned potential PET-MAD, 64 runs (166 atoms): 2,356 to 4,833 s each on 4 vCPUs (AMD EPYC, Intel Xeon).", "r²SCAN relaxation, 128 runs (166 atoms): 92 to 1,070 s each on 16 vCPUs (AMD EPYC, Intel Xeon).", "HSE06 single point, 4 runs (166 atoms): 469 to 972 s each on 16 vCPUs (AMD EPYC, Intel Xeon)."]}